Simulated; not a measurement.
{"formula": "C14H13NOS", "space_group": "P2_1", "property": "effective masses", "method": {"name": "r²SCAN+rVV10 without spin–orbit coupling or phonons, as the bare bands' conductivity masses, averaged over each edge's carriers at 300 K", "program": "The DFT code and BoltzTraP2 26.3.1"}, "notes": ["A carrier's mass is the harmonic mean over directions.", "The distance to the next band is the least at one k-point, among the states within 0.1 eV of the edge.", "Values are capped at 50 mₑ. A heavier mass is only rough, and the interpolation's noise can make it far too light.", "Coordinates of k are in the reciprocal axes of the conventional cell.", "The remaining notes are on the crystal's structure and ground state.", "In a crystal of molecules, the gap in r²SCAN+rVV10 was typically 35 to 45% narrower than by G₀W₀ in our tests."], "values": {"electron_mass_mₑ": 7.4, "electron_masses_by_direction_mₑ": {"normal to the bc plane": 2.7, "along c": 40, "along b": "over 50"}, "electron_density_of_states_mass_mₑ": 11, "effective_density_of_conduction_states_at_300_K_per_cm3": 9.8e+20, "conduction_bottom_at": "near k = (0.51, 0, −0.43)", "distance_to_the_next_conduction_band_eV": 0.0, "hole_mass_mₑ": 9.4, "hole_masses_by_direction_mₑ": {"along b": 4.1, "at 2° from c": 18, "at 2° from the normal to the bc plane": "over 50"}, "hole_density_of_states_mass_mₑ": 9.7, "effective_density_of_valence_states_at_300_K_per_cm3": 7.6e+20, "valence_top_at": "near k = (0.34, 0, −0.01)", "distance_to_the_next_valence_band_eV": 0.0}, "structure": {"cell": {"a": 5.752, "b": 12.678, "c": 7.904, "beta": 91.78}, "sites": [["C", "2a", 0.0279, 0, 0.2018], ["C", "2a", 0.072, 0.151, 0.0083], ["C", "2a", 0.052, 0.4116, 0.7016], ["C", "2a", 0.1907, 0.7711, 0.6786], ["C", "2a", 0.2429, 0.0483, 0.2191], ["C", "2a", 0.2335, 0.8533, 0.7923], ["C", "2a", 0.2675, 0.1351, 0.1091], ["C", "2a", 0.3197, 0.2841, 0.6151], ["C", "2a", 0.3471, 0.7528, 0.552], ["C", "2a", 0.3455, 0.6675, 0.4206], ["C", "2a", 0.4328, 0.9149, 0.7806], ["C", "2a", 0.4107, 0.3971, 0.348], ["C", "2a", 0.458, 0.3172, 0.4637], ["C", "2a", 0.4932, 0.2103, 0.7134], ["H", "2a", 0.0373, 0.2128, 0.9169], ["H", "2a", 0.0749, 0.8809, 0.3923], ["H", "2a", 0.0367, 0.7226, 0.6894], ["H", "2a", 0.1128, 0.8685, 0.8921], ["H", "2a", 0.1659, 0.2386, 0.5724], ["H", "2a", 0.1735, 0.6489, 0.3656], ["H", "2a", 0.2549, 0.4448, 0.3563], ["H", "2a", 0.377, 0.0198, 0.3069], ["H", "2a", 0.4213, 0.1841, 0.1039], ["H", "2a", 0.4012, 0.1475, 0.7785], ["H", "2a", 0.4662, 0.8307, 0.1401], ["H", "2a", 0.4657, 0.977, 0.8723], ["H", "2a", 0.416, 0.5944, 0.4751], ["O", "2a", 0.3709, 0.7699, 0.1681], ["N", "2a", 0.2554, 0.3717, 0.722], ["S", "2a", 0.142, 0.5619, 0.9524]], "relaxed_in": "r²SCAN+rVV10", "starting_structure": "a measured one from the Crystallography Open Database"}, "ground_state": {"method": "r²SCAN+rVV10", "program": "dft", "energy_above_hull_meV_per_atom": 205, "magnetic_order": "none"}, "notes_on_the_results": {"notes": ["Electrons, whose edge lies at a point near k = (0.51, 0, −0.43): 2.73 mₑ normal to the bc plane, 39.8 along c and 84 along b, with a harmonic mean of 7.43. Their density-of-states mass, with all bands and valleys, is 11.5 mₑ. At the edge's own wavevector, the next band lies 0.01 eV higher. Among the states within 0.1 eV of the edge, that vertical distance falls to zero.", "Holes, whose edge lies at a point near k = (0.34, 0, −0.01): 4.08 mₑ along b, 18.3 at 2° from c and 54 at 2° from the normal to the bc plane, with a harmonic mean of 9.43. Their density-of-states mass, with all bands and valleys, is 9.72 mₑ. At the edge's own wavevector, the next band lies 0.13 eV lower. Among the states within 0.1 eV of the edge, that vertical distance falls to zero.", "The remaining notes are on the crystal's structure and ground state.", "Its volume ends 9% smaller than in the measured structure from which it began. The calculation leaves out thermal and zero-point expansion."], "on_the_method": {"known_error": "We have no test on crystals of molecules or on bands as narrow as its electrons' and holes', whose masses depend strongly on the functional, and whose real carriers often hop as small polarons."}}, "run_times": {"this_property": ["r²SCAN+rVV10 single point with band energies, 6 runs (60 atoms, 16 k-points): from 18 s (bands at 2 k-points) to 3.0 min (bands at 320 k-points) on 16 vCPUs (Intel Xeon), summing to 10 min.", "BoltzTraP2, band interpolation and Boltzmann transport (60 atoms, 7 bands, 435 irreducible k-points): 6 s on 4 vCPUs (AMD EPYC).", "Together these used 2.7 vCPU-hours."]}}